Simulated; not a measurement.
{"formula": "V3Fe", "space_group": "P4/mmm", "property": "relaxed structure and formation energy", "method": {"name": "r²SCAN", "program": "dft", "known_error": "On magnetic metals in our tests, it missed measured formation enthalpies by 0.08 eV per atom and volumes by 2% on average. Its competing phases and elements may have used any of our builds. Put on one zero, their energies agreed within 0.13 meV per atom in nine of ten, but about one magnetic run in fifty ended in another state."}, "notes": ["A learned potential took the relaxation's first steps, and DFT finished it. No distortion of lower symmetry was looked for, except any that an order of spins or orbitals brings, so the crystal may be unstable against one.", "The hull is built from a list of measured and predicted phases of these elements, in the same method. Most of those were relaxed by a learned potential and then loosely by DFT, which in a few left the potential's cell as it was.", "In our tests the cohesive energies of 22 transition metals missed by 0.4 eV per atom on average, and a compound carries its elements' errors in proportion.", "The states at the Fermi level are averaged over about 0.1 eV.", "A label such as V1 counts that element's sites, in the structure's order.", "The formation energy is relative to bcc V and ferromagnetic bcc Fe.", "r²SCAN puts the magnetic metals Cr, Fe and Co too low in energy beside many of their compounds, so one that has been made can seem unstable, most of all where that element is among its competing phases. In our tests, the formation energies of CoSb, Co₂P, Zr₂Co, HfCo₂, FeGe, FeSi and Cr₃Si lay about 0.1 to 0.2 eV per atom above measured ones, but those of Pt's alloys with Cr or Fe (CrPt₃, FePt, FePt₃ and Fe₃Pt) lay about as far below.", "r²SCAN can give a metal moments that are too large, or that the real one lacks, and can choose the wrong order."], "values": {"formation_energy_eV_per_atom": -0.085, "energy_above_hull_meV_per_atom": 0, "cohesive_energy_eV_per_atom": 4.75, "band_gap_eV": 0.0, "states_at_fermi_level_per_eV_per_atom": 0.65, "unenhanced_sommerfeld_coefficient_mJ_per_K2_per_mol_of_atoms": 1.53, "density_g_per_cm3": 6.8, "volume_Å3_per_atom": 12.74, "magnetic_order": "ferrimagnetic", "kind_of_order_is_decided_in_this_method": true, "net_moment_μB_per_formula_unit": 0.17, "dimensions_of_bonding": 3, "is_polar": false, "nearest_neighbours_Å": {"V–Fe": 2.53, "V–V": 2.56}, "neighbours": {"V1": "12 V (8 at 2.56 and 4 at 2.94 Å) and 2 Fe at 2.95 Å", "V2": "4 Fe at 2.53 Å and 10 V (4 at 2.56 and 6 at 2.89 to 3.00 Å)", "Fe": "10 V (8 at 2.53 and 2 at 2.95 Å) and 4 Fe at 2.94 Å"}, "lowest_mixture_of_other_formulas": [{"formula": "V5Fe", "space_group": "Cmmm", "share_of_atoms": 0.833, "formation_energy_eV_per_atom": -0.051, "structure_is_from": "OQMD"}, {"formula": "VFe2", "space_group": "I4/mmm", "share_of_atoms": 0.167, "formation_energy_eV_per_atom": -0.127, "structure_is_by_analogy": true}], "energy_above_that_mixture_meV_per_atom": -21}, "structure": {"cell": {"a": 2.941, "c": 5.892}, "sites": [["V", "1a", 0, 0, 0], ["V", "2h", 0.5, 0.5, 0.2543], ["Fe", "1b", 0, 0, 0.5]], "relaxed_in": "r²SCAN", "before_relaxation": {"source": "a guess, made by putting other elements into another crystal's structure, and relaxing or resizing it with learned potentials", "space_group": "P4/mmm", "cell": {"a": 2.954, "c": 5.84}, "sites": [["V", "1a", 0, 0, 0], ["V", "2h", 0.5, 0.5, 0.2531], ["Fe", "1b", 0, 0, 0.5]]}}, "notes_on_the_results": {"notes": ["Another structure of this formula, one from the Materials Project in space group Pm-3n, lies 13 meV per atom above the crystal.", "The relaxed crystal is itself among the listed phases, one built by analogy with a form of Mn₃Fe."]}, "run_times": {"relaxation_and_ground_state": ["The learned potential PET-OMat, first guess at the structure, which DFT may not use (4 atoms): 10 s on 4 vCPUs (AMD EPYC).", "r²SCAN single point, 3 runs (4 atoms, spin-polarised): from 17 s (192 k-points) to 20 s (800 k-points, light settings) on 4 vCPUs (Intel Xeon), summing to 54 s.", "r²SCAN relaxation, 2 runs (4 atoms, 810 k-points, 7 steps): 16 s and 30 s (spin-polarised) on 4 vCPUs (Intel Xeon).", "r²SCAN relaxation, 3 runs: from 11 s (4 atoms, 4,046 k-points, spin-polarised, 6 steps) to 30 s (8 atoms, 400 k-points, spin-polarised, 8 steps) on 16 vCPUs, summing to 53 s.", "r²SCAN single point, 22 runs (light settings): from 6 s (4 atoms, 968 k-points) to 67 s (8 atoms, 400 k-points, spin-polarised) on 4 vCPUs (Intel Xeon), summing to 7.3 min.", "r²SCAN single point, 4 runs (8 atoms, spin-polarised, light settings): from 6 s (500 k-points) to 19 s (512 k-points) on 16 vCPUs, summing to 49 s.", "r²SCAN relaxation (8 atoms, 400 k-points, spin-polarised, 5 steps): 38 s on 16 vCPUs (Intel Xeon).", "r²SCAN single point with band energies (4 atoms, 4,046 k-points, bands at 364 k-points, spin-polarised): 12 s on 16 vCPUs (Intel Xeon).", "Together these used 77 vCPU-minutes."]}}